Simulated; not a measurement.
{"formula": "Hf2Mn", "space_group": "P-3m1", "property": "plasma frequency and Fermi velocity", "method": {"name": "r²SCAN", "program": "The DFT code and BoltzTraP2 26.3.1", "known_error": "In our tests on 28 metals, its plasma frequencies missed the measured ones by 13% in the median and were mostly too high, most of all in the magnets Fe and FeSn, at 1.7 and 2.6 times the measured."}, "notes": ["BoltzTraP2 interpolated the bands from 1532 irreducible k-points. The sums over the Fermi surface are at 300 K, without spin–orbit coupling. The plasma frequency is Drude's, unscreened. All electrons are taken to have one mean free path λ, which isn't calculated. Correlations that make electrons heavier are left out.", "These are the figures of the magnetic order that is given, and can change much with that order.", "The remaining notes are on the crystal's structure and ground state.", "r²SCAN can give a metal moments that are too large, or that the real one lacks, and can choose the wrong order.", "r²SCAN's large moments on Mn made several metals' volumes over 5% too large in our tests."], "caution": "The crystal's structure or ground state is in some doubt; see the notes after the results.", "values": {"plasma_frequency_eV": 1.55, "rms_fermi_velocity_1e5_m_per_s": 2.28, "resistivity_times_mean_free_path_1e-16_ohm_m2": 51.2, "lowest_plasma_frequency_eV": 1.42, "highest_plasma_frequency_eV": 1.61, "resistivity_times_mean_free_path_along_best_axis_1e-16_ohm_m2": 47.4, "resistivity_times_mean_free_path_along_worst_axis_1e-16_ohm_m2": 60.7}, "structure": {"cell": {"a": 4.702, "c": 3.043}, "sites": [["Hf", "2d", "1/3", "2/3", 0.27], ["Mn", "1a", 0, 0, 0]], "relaxed_in": "r²SCAN", "starting_structure": "a guess, made by putting other elements into a known structure and scaling its cell"}, "ground_state": {"method": "r²SCAN", "program": "dft", "energy_above_hull_meV_per_atom": 182, "magnetic_order": "antiferromagnetic"}, "notes_on_the_results": {"notes": ["The plasma frequency is 1.61 eV in the ab plane and 1.42 along c, with a root mean square of 1.55. On their own k-mesh, these sums have 0.34 states per eV and atom at the Fermi level.", "The resistivity times λ is 47.4 × 10⁻¹⁶ Ω m² in the ab plane and 60.7 along c, with a harmonic mean of 51.2.", "The remaining notes are on the crystal's structure and ground state.", "Another structure of this formula, one from the Materials Project in space group Fd-3m, lies 145 meV per atom below the crystal."]}, "run_times": {"this_property": ["r²SCAN single point with band energies, 8 runs (6 atoms, 864 k-points, spin-polarised): from 11 s (bands at 94 k-points) to 27 s (bands at 766 k-points) on 16 vCPUs (AMD EPYC), summing to 2.6 min.", "BoltzTraP2, band interpolation and Boltzmann transport, 4 runs (6 atoms, 12 bands): from 5 s (94 irreducible k-points) to 18 s (1,532 irreducible k-points) on 4 vCPUs (Intel Xeon), summing to 35 s.", "Together these used 44 vCPU-minutes."]}}